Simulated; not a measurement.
{"material": "amorphous SiO₂/largely crystalline HfO₂ with an oxide layer of 75% Pr and 25% Sc", "family": "dipole layers between amorphous silica and largely crystalline hafnia", "design": {"dopant": "Pr", "codopant": "Sc", "share": 25}, "added_cations_1e14_per_cm2": {"Pr": 5.44, "Sc": 1.81}, "method": "Learned potentials made this structure. NEP89 quenched the two films, and PET-MAD relaxed them, and then, with every mass set to 25 u, melted the middle of the stack at 5000 K, held it at 3200 K for 4.5 ps, cooled it to 1400 K in 9 ps and then to 100 K, and relaxed it. r²SCAN in our DFT code at 500 eV (PAW, Γ point, dipole correction) then relaxed it for up to 12 steps, towards 0.12 eV/Å. Atoms tagged 0 stayed where the potentials put them, and those tagged 2 moved as one body. The undoped stacks' and crystalline oxides' values were calculated beforehand in our DFT code, with the same PAW files. A threshold shift is the vacuum step of a blank, which is the same stack with a layer of HfO₂, less this stack's. The learned potential is poor for open 4f shells, so it melted La in place of Pr, and only the DFT relaxation tells the two apart. There Pr is trivalent, with its 4f electrons held in the core, so their levels are left out of the gap.", "check_against_measurements": "This method missed its check: for six elements, differences between mean shifts were 0.32 V off, where 0.25 was allowed and predicting no change gives 0.44. That supports a large change's direction, and not its size. The other quantities are unchecked. No measured shift was compared for Pr. Measured with Sc alone, in other stacks: −0.05 V for a whole film of its oxide, with fixed charge taken out (Adachi et al., ECS Transactions 11(4), 157, 2007).", "limits": "There is no silicon channel, gate metal or fixed charge, and the layer was put at the interface by hand. The potentials have no explicit long-range electrostatics. PET-MAD's energies favour large dipoles more than r²SCAN's do, so it probably exaggerates differences between layers. The slab's free faces can set its gap. The melt's height is fixed by an assumed volume for each oxide, which the added thickness mostly repeats.", "note": "This is one small glass. Its step scatters from glass to glass by 0.6 to 1.2 V, depending on the layer, so only the mean of many is a prediction. A state's shares are as our DFT code divides it among the atoms, and another division would give other shares.", "caution": "Some of these results are doubtful; see the notes after them.", "zero_of_the_shifts": "The blank only adds HfO₂ to HfO₂, which should shift nothing, yet its vacuum step lies 0.26 ± 0.05 V from that of the stack with no layer, for an unknown cause. So the zero of these shifts is unsure by about that much, and those from the blank were mostly more negative than the measured ones.", "threshold_shift_of_all_cells_V": {"mean": -0.651, "standard_error": 0.072, "cells": 128, "mean_from_the_stack_with_no_layer": -0.387}, "r2SCAN": {"vacuum_step_hafnia_less_silica_eV": -0.783, "slab_gap_eV": 4.506, "highest_filled_state_shares": {"O": 0.96, "Si": 0.0, "Hf": 0.04, "Sc": 0.0, "Pr": 0.0}, "lowest_empty_state_shares": {"O": 0.52, "Si": 0.12, "Hf": 0.05, "Sc": 0.19, "Pr": 0.12}, "threshold_shift_V": -0.512, "largest_force_left_eV_per_angstrom": 0.095, "dopants": {"Pr": {"effective_coordination_number": 5.81, "oxygen_bond_angstrom": 2.435, "share_of_its_oxygens_on_Si": 0.48, "share_of_its_oxygens_on_Hf": 0.68}, "Sc": {"effective_coordination_number": 4.51, "oxygen_bond_angstrom": 2.059, "share_of_its_oxygens_on_Si": 0.36, "share_of_its_oxygens_on_Hf": 0.64}}, "Si_O_Si_bridges": 42, "oxygens_on_one_Si": 13, "O_O_bonds": 0}, "structure_from_the_learned_potentials": {"cell_angstrom": [10.5, 10.5, 29.0], "elements": "O O Si O O O O Si O O O Si O O O Si O Si Si O O O O O O O Si O Si Si O O O Si O O Si O Si O Si O O O O Si O O Si O Si O O O O Si O O Si O O Si Si O O Si Si O Si Si O O O O Hf O O O O O O O O O Hf Hf O Hf Hf O O Hf O Hf O O O Hf O Hf Hf O O O O O O Hf Hf O O O Hf Hf O O Hf O Hf O O Hf O O O Hf O O O O Hf Hf O Hf O O O Hf O O O O Hf Hf Sc O O Pr O O O Sc Pr O Pr Pr O O O O Pr O O Pr", "tags": "10001001100001100100101100100110101011111001100111110011100001001111001122121112221222121112211211212121222122111212121122221221111222112111212111111111111111111111", "positions_angstrom": [[6.51, 9.063, 9.879], [10.329, 9.98, 5.452], [3.38, 1.358, 6.155], [6.757, 5.049, 8.349], [0.507, 9.042, 10.01], [6.169, 8.656, 5.652], [4.841, 9.188, 7.834], [1.916, 0.304, 13.468], [8.928, 8.03, 16.444], [3.032, 5.545, 5.227], [8.821, 7.913, 5.528], [7.364, 7.682, 6.196], [7.902, 3.769, 6.38], [8.832, 7.594, 10.155], [3.24, 2.523, 10.519], [0.332, 0.782, 6.271], [10.494, 8.426, 7.561], [4.112, 2.146, 9.161], [10.331, 9.633, 8.65], [9.469, 2.91, 8.376], [9.178, 4.513, 10.484], [4.723, 3.605, 8.976], [2.475, 4.772, 12.057], [5.128, 0.864, 9.629], [10.488, 4.592, 6.672], [1.016, 7.548, 5.262], [10.187, 3.562, 9.67], [3.54, 8.05, 5.89], [9.413, 3.357, 6.816], [1.115, 5.553, 12.558], [7.602, 8.803, 14.229], [0.295, 0.471, 7.874], [0.183, 2.45, 10.74], [10.304, 8.426, 5.93], [1.241, 6.044, 14.07], [1.853, 0.997, 5.835], [10.153, 8.06, 11.06], [4.608, 4.988, 10.847], [3.662, 3.803, 11.511], [7.653, 4.466, 12.789], [0.286, 2.572, 12.37], [9.912, 2.078, 5.948], [6.963, 6.157, 5.892], [6.763, 3.327, 10.522], [0.891, 4.535, 9.15], [3.625, 4.202, 5.993], [1.872, 6.428, 7.393], [2.434, 9.691, 12.426], [7.882, 8.516, 9.202], [4.024, 9.112, 10.444], [5.859, 4.588, 9.712], [1.677, 1.833, 12.825], [3.558, 1.579, 7.762], [3.666, 2.724, 5.304], [4.833, 0.148, 12.499], [5.096, 9.665, 9.373], [0.492, 10.353, 14.078], [4.324, 0.111, 5.688], [2.386, 6.914, 5.909], [5.187, 4.408, 6.361], [7.48, 7.823, 7.795], [3.99, 9.34, 12.08], [4.714, 9.126, 6.233], [2.556, 3.998, 7.217], [7.522, 0.788, 12.412], [7.697, 7.758, 15.448], [7.762, 4.489, 11.204], [4.632, 3.146, 12.662], [6.7, 4.818, 6.738], [1.29, 4.928, 7.629], [7.641, 6.152, 14.959], [8.744, 9.865, 8.91], [6.247, 5.833, 23.708], [0.997, 8.587, 21.948], [2.819, 3.234, 18.288], [0.988, 5.86, 21.757], [6.774, 3.481, 15.846], [4.087, 9.846, 17.898], [1.291, 4.884, 17.904], [4.501, 8.589, 21.936], [4.499, 0.614, 21.751], [6.247, 0.583, 23.704], [4.816, 5.295, 15.06], [2.744, 5.835, 23.702], [9.75, 9.707, 22.245], [7.995, 1.87, 23.341], [2.794, 4.578, 20.036], [7.996, 7.119, 23.338], [0.926, 0.877, 19.667], [9.437, 2.828, 16.461], [9.766, 2.047, 19.957], [4.497, 1.872, 23.335], [4.496, 3.338, 21.946], [4.573, 5.736, 19.558], [0.634, 7.575, 18.575], [9.747, 8.272, 23.773], [8.443, 7.678, 19.372], [9.488, 8.801, 18.215], [6.245, 8.275, 23.76], [7.818, 5.862, 19.514], [4.496, 7.124, 23.33], [9.63, 8.944, 12.266], [6.244, 3.024, 23.769], [6.228, 4.678, 20.196], [0.993, 3.335, 21.945], [9.744, 5.83, 23.708], [8.003, 8.584, 21.948], [2.452, 8.693, 18.286], [9.742, 4.454, 22.238], [9.743, 3.022, 23.766], [6.065, 6.558, 18.517], [9.765, 4.943, 19.93], [8.87, 10.35, 13.514], [2.743, 4.455, 22.238], [0.87, 10.096, 17.922], [2.75, 8.274, 23.759], [4.351, 0.618, 19.454], [9.75, 0.582, 23.717], [8.081, 0.839, 19.691], [3.013, 7.071, 19.386], [2.744, 3.024, 23.765], [2.75, 9.707, 22.234], [8.002, 0.608, 21.76], [4.498, 5.859, 21.753], [2.888, 7.954, 16.465], [0.995, 1.871, 23.337], [2.751, 0.583, 23.702], [8.063, 5.062, 17.688], [6.224, 10.49, 20.031], [0.957, 2.285, 18.139], [7.58, 1.59, 16.594], [6.247, 4.456, 22.24], [7.993, 3.331, 21.945], [0.994, 7.121, 23.337], [9.748, 9.973, 20.069], [8.811, 0.588, 15.394], [7.994, 5.858, 21.756], [1.151, 5.92, 19.568], [4.492, 8.073, 12.969], [2.637, 9.857, 20.063], [0.992, 0.612, 21.756], [6.199, 7.617, 16.151], [6.253, 9.707, 22.235], [6.223, 5.476, 16.681], [5.967, 1.536, 11.727], [9.624, 2.034, 13.318], [0.503, 6.705, 11.551], [8.959, 4.226, 14.695], [5.892, 0.822, 15.82], [0.157, 4.2, 12.714], [2.712, 1.87, 19.869], [9.595, 3.417, 18.417], [4.667, 9.366, 15.569], [7.707, 2.402, 18.49], [5.719, 6.12, 13.037], [4.54, 2.61, 15.135], [4.474, 2.085, 18.091], [8.264, 10.45, 17.888], [2.59, 3.188, 16.173], [6.822, 5.726, 10.704], [2.532, 5.726, 15.937], [2.905, 0.539, 14.756], [4.335, 4.831, 17.729], [0.646, 1.216, 16.041]]}, "structure_after_r2SCAN": {"cell_angstrom": [10.5, 10.5, 29.0], "elements": "O O Si O O O O Si O O O Si O O O Si O Si Si O O O O O O O Si O Si Si O O O Si O O Si O Si O Si O O O O Si O O Si O Si O O O O Si O O Si O O Si Si O O Si Si O Si Si O O O O Hf O O O O O O O O O Hf Hf O Hf Hf O O Hf O Hf O O O Hf O Hf Hf O O O O O O Hf Hf O O O Hf Hf O O Hf O Hf O O Hf O O O Hf O O O O Hf Hf O Hf O O O Hf O O O O Hf Hf Sc O O Pr O O O Sc Pr O Pr Pr O O O O Pr O O Pr", "tags": "10001001100001100100101100100110101011111001100111110011100001001111001122121112221222121112211211212121222122111212121122221221111222112111212111111111111111111111", "positions_angstrom": [[6.499, 9.109, 9.867], [10.329, 9.98, 5.452], [3.38, 1.358, 6.155], [6.757, 5.049, 8.349], [0.497, 9.12, 10.027], [6.169, 8.656, 5.652], [4.841, 9.188, 7.834], [1.872, 0.468, 13.397], [8.758, 8.278, 16.193], [3.032, 5.545, 5.227], [8.821, 7.913, 5.528], [7.364, 7.682, 6.196], [7.902, 3.769, 6.38], [8.822, 7.65, 10.158], [3.167, 2.621, 10.495], [0.332, 0.782, 6.271], [10.494, 8.426, 7.561], [4.067, 2.176, 9.169], [10.331, 9.633, 8.65], [9.469, 2.91, 8.376], [9.112, 4.61, 10.362], [4.723, 3.605, 8.976], [2.51, 4.928, 12.16], [5.087, 0.9, 9.638], [10.488, 4.592, 6.672], [1.016, 7.548, 5.262], [10.142, 3.6, 9.655], [3.54, 8.05, 5.89], [9.413, 3.357, 6.816], [1.063, 5.652, 12.465], [7.396, 9.115, 14.061], [0.295, 0.471, 7.874], [0.034, 2.436, 10.71], [10.304, 8.426, 5.93], [0.831, 6.076, 14.002], [1.853, 0.997, 5.835], [10.132, 8.146, 11.061], [4.534, 5.068, 10.774], [3.618, 3.898, 11.496], [7.668, 4.571, 12.729], [0.234, 2.676, 12.309], [9.912, 2.078, 5.948], [6.963, 6.157, 5.892], [6.727, 3.396, 10.521], [0.894, 4.528, 9.152], [3.625, 4.202, 5.993], [1.872, 6.428, 7.393], [2.402, 9.861, 12.357], [7.866, 8.547, 9.19], [3.985, 9.148, 10.405], [5.82, 4.628, 9.692], [1.651, 1.985, 12.723], [3.558, 1.579, 7.762], [3.666, 2.724, 5.304], [4.858, 0.186, 12.452], [5.082, 9.705, 9.365], [0.443, 10.525, 13.983], [4.324, 0.111, 5.688], [2.386, 6.914, 5.909], [5.187, 4.408, 6.361], [7.48, 7.823, 7.795], [3.94, 9.434, 12.029], [4.714, 9.126, 6.233], [2.556, 3.998, 7.217], [7.611, 0.98, 12.263], [7.518, 8.0, 15.212], [7.732, 4.576, 11.15], [4.597, 3.231, 12.618], [6.7, 4.818, 6.738], [1.29, 4.928, 7.629], [7.517, 6.438, 14.632], [8.737, 9.879, 8.871], [5.948, 6.292, 23.43], [0.698, 9.046, 21.669], [2.496, 3.657, 18.034], [0.69, 6.318, 21.478], [6.473, 3.811, 15.735], [3.882, 10.219, 17.645], [1.079, 5.376, 17.601], [4.202, 9.048, 21.657], [4.201, 1.072, 21.472], [5.949, 1.042, 23.425], [4.582, 5.536, 14.851], [2.446, 6.293, 23.424], [9.451, 10.166, 21.967], [7.697, 2.329, 23.062], [2.498, 5.015, 19.764], [7.697, 7.578, 23.059], [0.632, 1.305, 19.39], [9.189, 3.233, 16.18], [9.454, 2.46, 19.707], [4.198, 2.33, 23.056], [4.197, 3.796, 21.667], [4.286, 6.171, 19.305], [0.378, 8.038, 18.336], [9.448, 8.73, 23.494], [8.175, 8.116, 19.073], [9.232, 9.224, 17.914], [5.946, 8.733, 23.481], [7.541, 6.316, 19.273], [4.198, 7.582, 23.051], [9.59, 8.971, 12.294], [5.946, 3.483, 23.491], [5.938, 5.097, 19.927], [0.694, 3.793, 21.666], [9.445, 6.288, 23.43], [7.704, 9.042, 21.669], [2.199, 9.116, 17.978], [9.443, 4.912, 21.959], [9.445, 3.481, 23.487], [5.794, 6.954, 18.281], [9.499, 5.375, 19.655], [8.836, 10.502, 13.459], [2.445, 4.914, 21.959], [0.616, 10.545, 17.608], [2.452, 8.732, 23.48], [4.057, 1.032, 19.16], [9.452, 1.04, 23.438], [7.784, 1.224, 19.418], [2.747, 7.514, 19.118], [2.446, 3.482, 23.486], [2.451, 10.165, 21.956], [7.704, 1.067, 21.481], [4.199, 6.318, 21.474], [2.702, 8.32, 16.214], [0.696, 2.329, 23.058], [2.453, 1.041, 23.423], [7.828, 5.435, 17.483], [5.916, 10.918, 19.771], [0.635, 2.744, 17.908], [7.412, 1.94, 16.308], [5.948, 4.914, 21.961], [7.695, 3.789, 21.667], [0.695, 7.58, 23.058], [9.475, 10.396, 19.781], [8.731, 0.793, 15.292], [7.696, 6.317, 21.478], [0.878, 6.372, 19.287], [4.363, 8.165, 12.94], [2.352, 10.302, 19.765], [0.694, 1.071, 21.478], [6.029, 7.824, 15.897], [5.955, 10.165, 21.956], [5.98, 5.713, 16.491], [5.966, 1.632, 11.726], [9.654, 2.269, 13.402], [0.553, 6.82, 11.458], [9.109, 4.728, 14.483], [5.769, 1.136, 15.531], [0.125, 4.315, 12.445], [2.431, 2.308, 19.593], [9.259, 3.819, 18.179], [4.59, 9.654, 15.378], [7.42, 2.764, 18.199], [5.659, 6.254, 12.927], [4.314, 2.908, 15.096], [4.117, 2.457, 17.715], [7.919, 10.792, 17.646], [2.232, 3.56, 15.91], [6.76, 5.796, 10.662], [2.404, 6.099, 15.715], [2.845, 0.779, 14.665], [4.071, 5.201, 17.486], [0.465, 1.68, 15.768]]}, "notes_on_the_results": {"known_limit": "Where our DFT code holds a lanthanide's 4f shell in the core, it uses pslibrary's PAW files with an added f projector. That projector was set by agreement with VASP, so a repeat in VASP isn't wholly independent. "}, "run_times": ["melt and quench of 2 cells with the learned potential PET-MAD, 64 runs (164 atoms): 2,229 to 6,141 s each on 4 vCPUs (AMD EPYC, Intel Xeon).", "r²SCAN relaxation in our DFT code, 128 runs (164 atoms): 141 to 1,591 s each on 16 vCPUs (AMD EPYC, Intel Xeon).", "HSE06 single point in our DFT code, 4 runs (164 atoms): 401 to 1,098 s each on 16 vCPUs (AMD EPYC, Intel Xeon)."]}